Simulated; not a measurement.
{"material": "amorphous Hf₆₀Ti₂₇La₁₃ oxide", "family": "amorphous high-κ oxides", "design": {"base": "Hf", "second": "Ti", "second_percent": 27, "third": "La", "third_percent": 13, "fourth": null, "fourth_percent": 0, "nitrogen": 0}, "nominal_atomic_percent": {"Hf": 20.44, "La": 4.43, "O": 65.93, "Ti": 9.2}, "method": "One cell of this glass, which learned potentials quenched from the melt and DFT then relaxed. One cell's values scatter about the glass's. Springs kept the hot anions from pairing. So fast a quench leaves more disorder than a real glass has, and the composition may really crystallise or unmix. VASP then calculated the cells in r²SCAN+rVV10 at one k-point, without spin. A cell counts as relaxed if no force is over 0.15 eV/Å. A learned potential proposes how the ions follow a strain or a field, and directions in which it slides are pinned. That can leave one cell's modulus a fifth too high. The moduli are Voigt's averages, an upper bound. Neighbours are counted within 1.32 times the cation's usual distance to its three nearest anions, and their means are over the cations. The mean bond length averages each kind of bond's median. The formation energy is from the elements' crystals and molecules, whose runs had their own cutoff and k-meshes, with no correction. The electrons' responses are plain r²SCAN's. The spectrum is of independent electrons on a finer mesh, with the empty bands raised by HSE06's shift. Tauc's line is fitted where α is 30,000 to 200,000 per cm, and no gap is given where it ends well below the cells' lowest transitions. The index is at 633 nm, from ε∞ in a finite field, with that spectrum's dispersion.", "check_against_measurements": {"summary": "Against measurements on dense films and bulk glasses of oxides and oxynitrides, this method's mean error, and its root-mean-square error in a change, were: density 1% low and 5% (45 cases); Young's modulus 18% low and 21% (29 cases); index 1% high and 3% (34 cases); dielectric constant κ 3% low and 37% (76 cases); Tauc gap 13% low and 23% (31 cases, and 1 with no value). Over amorphous materials of all sorts, they were 1% high and 2% for 50 bond lengths, and 1% high and 13% for 53 coordination numbers. No formation energy or thermal conductivity was compared.", "properties": {"density": {"bar": "met", "least_change_taken_as_resolved": "12%"}, "Young's modulus": {"bar": "missed, with an error in a change of 21% (23% among films), against a bar of 11% and 64% for predicting no change", "least_change_taken_as_resolved": "26%"}, "refractive index": {"bar": "missed, with an error in a change of 4.1% among films, against a bar of 3.5% and 19% for predicting no change", "least_change_taken_as_resolved": "7%"}, "dielectric constant κ": {"bar": "missed, with an error in a change of 37% (45% among films), against a bar of 15% and 90% for predicting no change", "least_change_taken_as_resolved": "57%"}, "Tauc gap": {"bar": "missed, with an error in a change of 23%, against a bar of 9% and 39% for predicting no change", "least_change_taken_as_resolved": "26%"}, "mean bond length": {"bar": "missed, with an error in a change of 2.7% among films, against a bar of 2% and 22% for predicting no change", "least_change_taken_as_resolved": "4%"}, "mean coordination number": {"bar": "missed, with an error in a change of 13% (15% among films), against a bar of 10% and 69% for predicting no change", "least_change_taken_as_resolved": "17%"}}}, "atoms_in_the_cell": {"Hf": 20, "La": 4, "O": 64, "Ti": 9}, "density_g_per_cm3": 7.522, "youngs_modulus_gpa": 125.833, "mean_coordination": 6.455, "mean_bond_length_angstrom": 2.148, "formation_energy_ev_per_atom": -3.615, "static_dielectric_constant": 20.211, "refractive_index": 2.128, "tauc_gap_ev": 4.536, "bulk_modulus_gpa": 105.925, "shear_modulus_gpa": 48.323, "electronic_dielectric_constant": 4.368, "hse06_gap_between_levels_at_gamma_ev": 4.421, "failures": [], "structure_from_the_learned_potential": {"cubic_cell_side_angstrom": 10.755, "positions_angstrom": {"Hf": [[4.236, 1.263, 6.405], [7.338, 6.156, 6.63], [5.256, 6.721, 9.158], [7.737, 6.221, 0.664], [1.871, 4.139, 8.857], [1.863, 9.17, 7.609], [5.883, 2.829, 3.953], [4.189, 10.556, 3.173], [5.315, 8.827, 6.465], [10.663, 6.839, 9.765], [3.978, 5.044, 6.574], [7.919, 8.521, 9.235], [8.618, 2.818, 1.771], [10.022, 8.12, 2.393], [0.555, 5.26, 1.621], [9.055, 5.064, 4.187], [6.658, 0.531, 8.793], [6.76, 0.168, 1.277], [7.034, 7.844, 3.7], [3.079, 2.571, 2.214]], "La": [[2.017, 9.376, 0.328], [1.211, 2.586, 5.315], [2.353, 7.784, 4.267], [9.513, 9.31, 6.026]], "O": [[5.923, 5.201, 10.404], [8.306, 4.325, 6.245], [0.283, 10.397, 7.489], [10.541, 0.662, 4.876], [7.41, 6.526, 8.669], [8.518, 0.789, 2.034], [8.04, 10.47, 10.398], [10.742, 10.106, 1.669], [0.323, 8.917, 3.889], [7.079, 5.879, 4.514], [5.855, 8.588, 8.491], [5.937, 9.303, 2.324], [6.089, 2.201, 5.867], [2.258, 5.774, 5.816], [3.523, 5.319, 8.563], [5.401, 10.675, 7.339], [4.159, 2.831, 0.36], [4.807, 1.856, 8.554], [3.258, 3.184, 6.702], [7.421, 4.4, 1.468], [3.938, 7.591, 10.535], [9.584, 5.45, 0.177], [5.03, 3.929, 2.407], [0.692, 7.354, 0.969], [2.378, 10.294, 4.028], [6.029, 4.517, 7.424], [3.253, 0.666, 1.37], [3.346, 8.567, 6.462], [9.975, 4.07, 2.607], [4.896, 10.37, 5.028], [2.399, 0.688, 6.856], [1.492, 8.044, 9.189], [1.301, 5.105, 10.426], [5.757, 1.201, 2.729], [8.526, 6.671, 2.587], [6.915, 2.192, 0.489], [9.599, 7.874, 8.375], [6.119, 6.616, 2.164], [6.454, 7.749, 0.009], [2.786, 10.561, 9.17], [8.546, 9.071, 3.541], [10.717, 4.518, 5.279], [0.639, 2.687, 7.732], [9.05, 7.94, 0.196], [3.658, 6.407, 2.413], [2.06, 4.215, 2.297], [0.308, 0.172, 9.928], [7.832, 3.228, 3.758], [0.802, 7.926, 6.324], [5.412, 0.146, 10.457], [7.18, 8.184, 5.783], [9.928, 2.197, 0.392], [2.218, 2.279, 9.617], [9.318, 6.612, 5.749], [3.486, 8.875, 2.167], [4.966, 7.481, 4.395], [0.187, 6.425, 3.3], [4.829, 4.495, 4.791], [5.259, 6.722, 6.969], [1.318, 1.745, 2.964], [3.787, 1.95, 4.113], [7.692, 2.164, 8.38], [0.413, 5.516, 8.048], [7.971, 10.042, 7.857]], "Ti": [[5.804, 3.682, 0.642], [9.766, 0.43, 0.381], [3.859, 1.268, 9.97], [4.979, 5.81, 3.437], [0.676, 0.052, 3.462], [0.354, 6.059, 6.319], [7.146, 3.194, 7.038], [4.765, 7.768, 1.356], [1.163, 1.088, 8.419]]}}, "structure_relaxed_by_dft": {"cubic_cell_side_angstrom": 10.72, "positions_angstrom": {"Hf": [[4.244, 1.28, 6.441], [7.331, 6.135, 6.619], [5.224, 6.707, 9.135], [7.697, 6.193, 0.645], [1.897, 4.111, 8.805], [1.851, 9.141, 7.577], [5.861, 2.821, 3.934], [4.164, 10.527, 3.177], [5.308, 8.813, 6.452], [10.644, 6.777, 9.715], [3.988, 5.059, 6.559], [7.902, 8.501, 9.212], [8.603, 2.821, 1.756], [9.969, 8.085, 2.355], [0.578, 5.24, 1.614], [9.023, 5.056, 4.168], [6.633, 0.539, 8.807], [6.767, 0.128, 1.31], [6.989, 7.807, 3.687], [3.083, 2.571, 2.18]], "La": [[1.995, 9.323, 0.322], [1.245, 2.597, 5.247], [2.317, 7.767, 4.262], [9.465, 9.304, 5.998]], "O": [[5.899, 5.194, 10.365], [8.311, 4.323, 6.236], [0.27, 10.367, 7.462], [10.5, 0.695, 4.85], [7.38, 6.505, 8.664], [8.52, 0.803, 2.033], [8.024, 10.431, 10.381], [10.709, 10.059, 1.639], [0.287, 8.904, 3.865], [7.036, 5.841, 4.519], [5.84, 8.572, 8.483], [5.893, 9.255, 2.344], [6.076, 2.198, 5.842], [2.258, 5.762, 5.795], [3.532, 5.339, 8.546], [5.421, 10.643, 7.321], [4.137, 2.851, 0.343], [4.802, 1.82, 8.562], [3.259, 3.201, 6.752], [7.384, 4.382, 1.458], [3.905, 7.574, 10.51], [9.561, 5.418, 0.197], [5.008, 3.902, 2.381], [0.702, 7.315, 0.959], [2.354, 10.269, 4.033], [6.018, 4.503, 7.384], [3.241, 0.665, 1.312], [3.344, 8.529, 6.449], [9.957, 4.056, 2.601], [4.875, 10.34, 5.022], [2.387, 0.695, 6.824], [1.479, 8.003, 9.146], [1.325, 5.059, 10.396], [5.743, 1.186, 2.719], [8.474, 6.639, 2.585], [6.903, 2.163, 0.481], [9.56, 7.812, 8.33], [6.068, 6.567, 2.151], [6.426, 7.746, 0.038], [2.787, 10.509, 9.13], [8.474, 9.062, 3.449], [10.69, 4.51, 5.256], [0.655, 2.699, 7.688], [9.024, 7.905, 0.208], [3.584, 6.381, 2.401], [2.057, 4.193, 2.354], [0.315, 0.167, 9.884], [7.811, 3.21, 3.736], [0.789, 7.914, 6.296], [5.4, 0.133, 10.471], [7.16, 8.166, 5.754], [9.92, 2.213, 0.373], [2.206, 2.255, 9.587], [9.288, 6.603, 5.706], [3.448, 8.853, 2.168], [4.922, 7.445, 4.372], [0.169, 6.408, 3.287], [4.786, 4.468, 4.767], [5.266, 6.709, 6.957], [1.322, 1.718, 2.91], [3.772, 1.951, 4.087], [7.674, 2.163, 8.364], [0.437, 5.486, 8.022], [7.95, 10.017, 7.845]], "Ti": [[5.796, 3.654, 0.612], [9.75, 0.443, 0.369], [3.823, 1.221, 9.986], [4.912, 5.772, 3.407], [0.655, 0.054, 3.443], [0.348, 6.044, 6.298], [7.148, 3.181, 7.009], [4.732, 7.745, 1.36], [1.155, 1.094, 8.367]]}}, "run_times": ["melt and quench on the learned potential PET-MAD-S 1.6 (with VASP's single points, to correct its pressure), 6 runs (97 to 102 atoms): 7,197 to 10,166 s each on 4 vCPUs (AMD EPYC).", "r²SCAN+rVV10 relaxation in VASP, 6 runs (97 to 102 atoms): 293 to 1,806 s each on 16 vCPUs (AMD EPYC, Intel Xeon).", "r²SCAN response to a field in VASP, 4 runs (97 to 102 atoms): 2,634 to 3,010 s each on 16 vCPUs (AMD EPYC).", "r²SCAN response to a field in VASP (again, by damped steps, as the Born charges had missed their sum rule) (97 atoms): 4,346 s on 16 vCPUs (AMD EPYC).", "r²SCAN+rVV10 force constants in VASP, 4 runs (97 to 102 atoms): 1,022 to 2,022 s each on 16 vCPUs (AMD EPYC, Intel Xeon).", "r²SCAN+rVV10 elastic constants in VASP, 6 runs (97 to 102 atoms): 1,133 to 2,072 s each on 16 vCPUs (AMD EPYC, Intel Xeon).", "HSE06 levels in VASP, 4 runs (97 to 102 atoms): 352 to 574 s each on 16 vCPUs (AMD EPYC).", "r²SCAN optical spectrum in VASP, 4 runs (97 to 102 atoms): 882 to 1,296 s each on 16 vCPUs (AMD EPYC, Intel Xeon)."]}